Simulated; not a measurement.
{"formula": "La7Hf", "space_group": "Fm-3m", "property": "electric field gradients and quadrupole couplings", "method": {"name": "r²SCAN", "program": "dft", "known_error": "In our tests on 74 crystals, none a known magnet or with a U, 83 quadrupole couplings lay typically 10% from the measured ones, but small ones can be far off, and in four salts with nearly degenerate d orbitals Fe's Mössbauer splittings were mostly 1.6 to 3 times too large."}, "notes": ["Vzz at other sites: Hf 0 by symmetry.", "Spin–orbit coupling is left out, which can move the gradients at and beside Hf. In our tests it moved some heavy elements' by next to nothing, and Bi's in Bi₂Se₃ by over half."], "caution": "Some of these results are doubtful; see the notes after them.", "values": {"sites": null}, "structure": {"cell": {"a": 10.312}, "sites": [["La", "4a", 0, 0, 0], ["La", "24d", 0, 0.25, 0.25], ["Hf", "4b", 0.5, 0.5, 0.5]], "relaxed_in": "r²SCAN", "starting_structure": "a guess, made by putting other elements into a known structure and scaling its cell"}, "ground_state": {"method": "r²SCAN", "program": "dft", "energy_above_hull_meV_per_atom": 133, "magnetic_order": "antiferromagnetic", "kind_of_order_is_decided_in_this_method": false}, "notes_on_the_results": {"notes": ["The run for the nuclei lost most of the crystal's weak moments, so its values aren't those of the magnetic state.", "The gradients are for atoms at rest. Vzz is the tensor's principal value of largest size, in 10²¹ V/m², and η its asymmetry. C_Q is the size of eQVzz/h, for ¹³⁹La, which has spin 7/2 and Q = +206 mb (Stone, IAEA, INDC(NDS)-0833, 2021). A site's number counts its element's sites in the structure's order. None is given as a value, since a gradient at La didn't settle.", "The gradient at La1 didn't settle, since its Vzz of about −0.05 changes by 0.05 on a coarser mesh of k-points.", "At La2, Vzz = −7.90 along ⟨110⟩ (towards a neighbouring Hf) and η = 0.16, so ¹³⁹La has C_Q = 39.4 MHz and its highest NQR line at 8.41 MHz.", "The structure's symmetry would allow no gradient at La1, but the magnetic order, or a distortion too slight to be shown, breaks that symmetry.", "At another element's site that isn't called unsure, a coarser mesh of k-points may change the gradient by up to a quarter, or by 0.04 × 10²¹ V/m² where it is small.", "The remaining notes are on the crystal's structure and ground state.", "The magnetic order is undecided, since the lowest states are too close to rank with confidence. Only some starts reach its moments, and DFT often gives such a metal moments that the real one lacks, so this one's may not be real."]}, "run_times": {"this_property": ["r²SCAN single point with electric field gradients, 2 runs (16 atoms, spin-polarised): 70 s (196 k-points) and 3.4 min (392 k-points) on 16 vCPUs (AMD EPYC)."]}}